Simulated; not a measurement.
{"formula": "FePd4Cu3", "space_group": "C2/m", "property": "relaxed structure and formation energy", "method": {"name": "r²SCAN", "program": "dft", "known_error": "On magnetic metals in our tests, it missed measured formation enthalpies by 0.08 eV per atom and volumes by 2% on average. Its competing phases and elements may have used any of our builds. Put on one zero, their energies agreed within 0.13 meV per atom in nine of ten, but about one magnetic run in fifty ended in another state."}, "notes": ["A learned potential took the relaxation's first steps, and DFT finished it. No distortion of lower symmetry was looked for, except any that an order of spins or orbitals brings, so the crystal may be unstable against one.", "The hull is built from a list of measured and predicted phases of these elements, in the same method. Most of those were relaxed by a learned potential and then loosely by DFT, which in a few left the potential's cell as it was.", "In our tests the cohesive energies of 22 transition metals missed by 0.4 eV per atom on average, and a compound carries its elements' errors in proportion.", "The states at the Fermi level are averaged over about 0.1 eV.", "A label such as Pd1 counts that element's sites, in the structure's order.", "The formation energy is relative to ferromagnetic bcc Fe, fcc Pd (ferromagnetic in r²SCAN, unlike the real metal; the moments lower that metal by about 10 meV per Pd atom) and fcc Cu.", "r²SCAN puts the magnetic metals Cr, Fe and Co too low in energy beside many of their compounds, so one that has been made can seem unstable, most of all where that element is among its competing phases. In our tests, the formation energies of CoSb, Co₂P, Zr₂Co, HfCo₂, FeGe, FeSi and Cr₃Si lay about 0.1 to 0.2 eV per atom above measured ones, but those of Pt's alloys with Cr or Fe (CrPt₃, FePt, FePt₃ and Fe₃Pt) lay about as far below.", "r²SCAN can give a metal moments that are too large, or that the real one lacks, and can choose the wrong order."], "values": {"formation_energy_eV_per_atom": -0.065, "energy_above_hull_meV_per_atom": 96, "cohesive_energy_eV_per_atom": 4.16, "band_gap_eV": 0.0, "states_at_fermi_level_per_eV_per_atom": 0.45, "unenhanced_sommerfeld_coefficient_mJ_per_K2_per_mol_of_atoms": 1.07, "density_g_per_cm3": 10.31, "volume_Å3_per_atom": 13.54, "magnetic_order": "ferromagnetic", "kind_of_order_is_decided_in_this_method": true, "net_moment_μB_per_formula_unit": 3.96, "dimensions_of_bonding": 3, "is_polar": false, "nearest_neighbours_Å": {"Fe–Pd": 2.59, "Pd–Cu": 2.59}, "neighbours": {"Fe": "6 Pd (2 at 2.59 and 4 at 2.63 Å), 2 Fe at 2.72 Å and 4 Cu at 2.73 Å [cuboctahedron]", "Pd1": "1 Fe at 2.59 Å, 5 Cu (2 at 2.62 and 3 at 2.64 Å) and 6 Pd (2 at 2.72, 2 at 2.73 and 2 at 2.74 Å) [anticuboctahedron]", "Pd2": "4 Cu (1 at 2.59 and 3 at 2.64 Å), 2 Fe at 2.63 Å and 6 Pd (2 at 2.72, 2 at 2.73 and 2 at 2.74 Å) [anticuboctahedron]", "Cu1": "6 Pd (2 at 2.59 and 4 at 2.62 Å), 2 Cu at 2.72 Å and 4 Fe at 2.73 Å [cuboctahedron]", "Cu2": "6 Pd at 2.64 Å and 6 Cu (4 at 2.72 and 2 at 2.75 Å) [cuboctahedron]"}, "lowest_mixture_of_other_formulas": [{"formula": "FePd6Cu5", "space_group": "Cmmm", "share_of_atoms": 0.75, "formation_energy_eV_per_atom": -0.155, "structure_is_from": "Alexandria"}, {"formula": "FePd2Cu", "space_group": "I4/mmm", "share_of_atoms": 0.25, "formation_energy_eV_per_atom": -0.166, "structure_is_by_analogy": true}], "energy_above_that_mixture_meV_per_atom": 93}, "structure": {"cell": {"a": 17.411, "b": 2.717, "c": 4.748, "beta": 105.28}, "sites": [["Fe", "2a", 0, 0, 0], ["Pd", "4i", 0.1239, 0, 0.7955], ["Pd", "4i", 0.3757, 0, 0.7032], ["Cu", "2d", 0, 0.5, 0.5], ["Cu", "4i", 0.25, 0, 0.2479]], "relaxed_in": "r²SCAN", "before_relaxation": {"source": "a calculated one from the Alexandria database", "space_group": "C2/m", "cell": {"a": 17.634, "b": 2.754, "c": 4.777, "beta": 105.25}, "sites": [["Fe", "2a", 0, 0, 0], ["Pd", "4i", 0.124, 0, 0.7926], ["Pd", "4i", 0.3761, 0, 0.7074], ["Cu", "2d", 0, 0.5, 0.5], ["Cu", "4i", 0.2501, 0, 0.2489]]}}, "notes_on_the_results": {"notes": ["The crystal lies 96 meV per atom above another structure of this formula, one from Alexandria in space group P4/mmm. That structure has a formation energy of −0.161 eV per atom and 13.4 Å³ per atom, and is listed with 8 atoms in its primitive cell. On its own mesh of k-points, that structure's gap is zero in r²SCAN."]}, "run_times": {"relaxation_and_ground_state": ["The learned potential PET-OMat, first guess at the structure, which DFT may not use (8 atoms): 11 s on 4 vCPUs (Intel Xeon).", "r²SCAN single point, 2 runs (8 atoms): 19 s (80 k-points, spin-polarised) and 23 s (360 k-points, light settings) on 4 vCPUs (Intel Xeon).", "r²SCAN single point, 19 runs (spin-polarised): from 8 s (8 atoms, 392 k-points, light settings) to 5.0 min (32 atoms, 160 k-points, light settings) on 16 vCPUs, summing to 19 min.", "r²SCAN relaxation, 6 runs (spin-polarised): from 19 s (8 atoms, 405 k-points, 5 steps) to 2.2 min (16 atoms, 450 k-points, 4 steps) on 16 vCPUs (Intel Xeon), summing to 7.2 min.", "r²SCAN single point (16 atoms, 420 k-points, spin-polarised): 6.9 min on 32 vCPUs (Intel Xeon).", "r²SCAN relaxation (16 atoms, 420 k-points, spin-polarised, 5 steps): 25 min on 32 vCPUs (Intel Xeon).", "r²SCAN single point with band energies (8 atoms, 900 k-points, bands at 528 k-points, spin-polarised): 53 s on 16 vCPUs (Intel Xeon).", "Together these used 24 vCPU-hours."]}}